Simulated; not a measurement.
{"formula": "MgFeB4", "space_group": "Pbam", "property": "magnetic moments under pressure", "method": {"name": "r²SCAN, from cells of slightly less and more volume with the shape and atoms relaxed, at 0 K", "program": "dft", "known_error": "In our tests of r²SCAN on three strongly magnetic metals, the net moment's fall with pressure was within 12% of the measured one in two of them, but three times too small in YFe₂, and in 29 crystals whose d ln m/d ln V was 1 or more, another meta-GGA found no magnetic order in half, and typically differed by a factor of two in the rest."}, "notes": ["The remaining notes are on the crystal's structure and ground state.", "r²SCAN can give a metal moments that are too large, or that the real one lacks, and can choose the wrong order."], "values": {"log_moment_slope_with_log_volume": 2.02, "hydrostatic_bulk_modulus_GPa": 204}, "structure": {"cell": {"a": 5.78, "b": 11.109, "c": 3.167}, "sites": [["Mg", "4g", 0.1259, 0.1506, 0], ["Fe", "4g", 0.1307, 0.4156, 0], ["B", "4h", 0.0217, 0.6944, 0.5], ["B", "4h", 0.1148, 0.5491, 0.5], ["B", "4h", 0.1348, 0.9693, 0.5], ["B", "4h", 0.2131, 0.8157, 0.5]], "relaxed_in": "r²SCAN", "starting_structure": "a calculated one from the Open Quantum Materials Database"}, "ground_state": {"method": "r²SCAN", "program": "dft", "energy_above_hull_meV_per_atom": 0, "magnetic_order": "antiferromagnetic"}, "notes_on_the_results": {"notes": ["With 2% less and more volume (steps of 0.02 in ln V), and the shape and atoms relaxed, in the same magnetic order, the pressure changes by +4.26 and −3.92 GPa, which is a bulk modulus of 204 GPa. Each 1% of volume changes a by 0.29%, b by 0.29% and c by 0.42%.", "The integral of the spin density's size, which is 0.22 μB per atom, changes by −3.88% when squeezed and by +4.20% when stretched, so d ln m/d ln V is 2.02."]}, "run_times": {"this_property": ["r²SCAN relaxation in a fixed cell, 6 runs (48 atoms, 216 k-points, spin-polarised): from 80 s (2 steps) to 3.2 min (3 steps) on 16 vCPUs (Intel Xeon), summing to 13 min."]}}